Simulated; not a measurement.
{"formula": "SrPt6Ga12", "space_group": "R-3m", "property": "Bader charges", "method": {"name": "r²SCAN, with Bader's analysis of the density", "program": "our DFT code", "known_error": "In our tests on over 100 crystals, our DFT code's and VASP's mean charges of an element differed by 0.01 e in the median, and by about 0.3 e at most, in perchlorates, where our DFT code's match a calculation with all the electrons."}, "notes": ["Sites are numbered by element in the order of the structure's list, and are given only where an element's atoms differ by 0.05 e or more.", "A Bader charge is not an oxidation state: in a salt it's usually smaller, and in an alloy it also counts how the atoms share the space.", "Our own script averages the atoms' charges, and gives any maximum of the density on a bond between two like atoms of a non-metal or metalloid to those atoms.", "Electrons between the atoms, as in an electride, count as an atom's unless the density has a maximum there.", "The values leave out spin–orbit coupling."], "values": {"mean_charges_e": {"Sr": 1.41, "Pt": -1.17, "Ga": 0.46}, "charges_of_unlike_sites_e": {"Ga1": 0.57, "Ga2": 0.36}, "mean_basin_volumes_Å3": {"Sr": 19.9, "Pt": 22.2, "Ga": 14.6}}, "structure": {"cell": {"a": 11.344, "c": 8.825}, "sites": [["Sr", "3a", 0, 0, 0], ["Pt", "18h", 0.1434, 0.8566, 0.5733], ["Ga", "18g", 0.3887, 0, 0.5], ["Ga", "18h", 0.0852, 0.9148, 0.316]], "relaxed_in": "r²SCAN", "starting_structure": "a calculated one from the Alexandria database"}, "ground_state": {"method": "r²SCAN", "program": "our DFT code", "energy_above_hull_meV_per_atom": 55, "magnetic_order": "none"}, "run_times": {"this_property": ["Our DFT code, r²SCAN single point with Bader charges (19 atoms, 7×7×7 k-mesh): 31 s on 16 vCPUs (Intel Xeon)."]}}